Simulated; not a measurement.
{"formula": "CsRb2InP2", "space_group": "Ibam", "property": "Bader charges", "method": {"name": "r²SCAN+rVV10, with Bader's analysis of the density", "program": "our DFT code", "known_error": "In our tests on over 100 crystals, our DFT code's and VASP's mean charges of an element differed by 0.01 e in the median, and by about 0.3 e at most, in perchlorates, where our DFT code's match a calculation with all the electrons."}, "notes": ["A Bader charge is not an oxidation state: in a salt it's usually smaller, and in an alloy it also counts how the atoms share the space.", "Our own script averages the atoms' charges, and gives any maximum of the density on a bond between two like atoms of a non-metal or metalloid to those atoms."], "caution": "The crystal's structure or ground state is in some doubt; see the notes after the results.", "values": {"mean_charges_e": {"Cs": 0.66, "Rb": 0.74, "In": 0.76, "P": -1.45}, "mean_basin_volumes_Å3": {"Cs": 38.1, "Rb": 32.6, "In": 21.0, "P": 42.5}}, "structure": {"cell": {"a": 8.314, "b": 14.567, "c": 7.001}, "sites": [["Cs", "4a", 0, 0, 0.25], ["Rb", "8j", 0.2027, 0.3196, 0], ["In", "4b", 0.5, 0, 0.25], ["P", "8j", 0.1724, 0.5944, 0]], "relaxed_in": "r²SCAN+rVV10", "starting_structure": "a calculated one from the Alexandria database"}, "ground_state": {"method": "r²SCAN+rVV10", "program": "our DFT code", "energy_above_hull_meV_per_atom": 30, "magnetic_order": "none"}, "notes_on_the_results": {"notes": ["The remaining notes are on the crystal's structure and ground state.", "At its size, the gap in r²SCAN+rVV10 is typically 20 to 40% too narrow, by our tests, and can be under half the real one."]}, "run_times": {"this_property": ["Our DFT code, r²SCAN+rVV10 single point with Bader charges (12 atoms, 120 k-points): 47 s on 4 vCPUs (Intel Xeon)."]}}